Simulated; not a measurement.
{"formula": "YCo2RhSi2", "space_group": "Imma", "property": "plasma frequency and Fermi velocity", "method": {"name": "r²SCAN", "program": "The DFT code and BoltzTraP2 26.3.1", "known_error": "In our tests on 28 metals, its plasma frequencies missed the measured ones by 13% in the median and were mostly too high, most of all in the magnets Fe and FeSn, at 1.7 and 2.6 times the measured."}, "notes": ["BoltzTraP2 interpolated the bands from 531 irreducible k-points. The sums over the Fermi surface are at 300 K, without spin–orbit coupling. The plasma frequency is Drude's, unscreened. All electrons are taken to have one mean free path λ, which isn't calculated. Correlations that make electrons heavier are left out.", "The remaining notes are on the crystal's structure and ground state.", "r²SCAN puts the magnetic metals Cr, Fe and Co too low in energy beside many of their compounds, so one that has been made can seem unstable, most of all where that element is among its competing phases."], "values": {"plasma_frequency_eV": 2.73, "rms_fermi_velocity_1e5_m_per_s": 4.58, "resistivity_times_mean_free_path_1e-16_ohm_m2": 32.5, "lowest_plasma_frequency_eV": 1.87, "highest_plasma_frequency_eV": 3.75, "resistivity_times_mean_free_path_along_best_axis_1e-16_ohm_m2": 19.8, "resistivity_times_mean_free_path_along_worst_axis_1e-16_ohm_m2": 58.3}, "structure": {"cell": {"a": 6.854, "b": 9.418, "c": 5.237}, "sites": [["Y", "4e", 0, 0.25, 0.7184], ["Co", "8f", 0.2799, 0, 0], ["Rh", "4c", 0.25, 0.25, 0.25], ["Si", "8h", 0, 0.0687, 0.2022]], "relaxed_in": "r²SCAN", "starting_structure": "a calculated one, made by putting other elements into a structure from the Materials Project or the Crystallography Open Database and relaxing it with the learned potential PET-OMat"}, "ground_state": {"method": "r²SCAN", "program": "dft", "energy_above_hull_meV_per_atom": 19, "magnetic_order": "none"}, "notes_on_the_results": {"notes": ["The plasma frequency is 3.75 eV along a, 2.21 along c and 1.87 along b, with a root mean square of 2.73. On their own k-mesh, these sums have 0.19 states per eV and atom at the Fermi level.", "The resistivity times λ is 19.8 × 10⁻¹⁶ Ω m² along a, 40.2 along c and 58.3 along b, with a harmonic mean of 32.5."]}, "run_times": {"this_property": ["r²SCAN single point with band energies, 5 runs (12 atoms, 288 k-points): from 10 s (bands at 102 k-points) to 28 s (bands at 531 k-points) on 16 vCPUs (AMD EPYC), summing to 93 s.", "BoltzTraP2, band interpolation and Boltzmann transport, 3 runs (12 atoms): from 5 s (4 bands, 102 irreducible k-points) to 7 s (5 bands, 531 irreducible k-points) on 4 vCPUs (AMD EPYC), summing to 17 s.", "Together these used 26 vCPU-minutes."]}}